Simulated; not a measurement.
{"material": "amorphous MgSrO₂ on 4H-SiC", "family": "amorphous insulators on GaN and silicon carbide", "design": {"channel": "4H-SiC", "host": "Mg", "guest": "Sr", "share": 0.5, "nitrogen": 0}, "what": "one cell of amorphous MgSrO₂", "formula": "Mg29Sr29O58", "method": "Quenched from the melt with the learned potential PET-MAD, which also gave the vibrations, and relaxed with its cell in r²SCAN (our DFT code). The gap with vibrations is from one snapshot, so its difference from the gap at rest is noisy. A gap is at Γ. It passes over one filled level for every 20 anions, and up to as many empty ones that are spread over fewer than ten atoms. The optical permittivity is from r²SCAN in VASP.", "check_against_measurements": {"summary": "Barriers for holes were compared with 18 photoemission values from three groups, mostly of simple oxides on GaN. A change of insulator within one group's values was 0.63 eV off, against 1.03 eV for predicting no change, but among the metal oxides alone it was hardly better than predicting no change. Barriers for electrons failed the same check (1.6 eV off, no better than no change), and oxynitrides, the interface's own dipole and the other properties are unchecked.", "properties": {"barrier for holes": {"bar": "missed, with an error in a change of 0.63 eV, where 0.5 was allowed and predicting no change gives 1.03", "least_change_taken_as_resolved": "0.65 eV"}}, "failed": {"barrier for electrons": "an error in a change of 1.63 eV, against a bar of 0.50 and 1.60 for predicting no change"}}, "known_limit": "Against 12 measured cases on GaN and SiC, ten of this method's conduction edges were within about 0.8 eV, as often high as low. MgO's was about 3 eV too low, and that of an oxide of Al and Ti 1.5 eV too high. So a change in the barrier for electrons between insulators was no better than predicting none.", "caveats": ["By our own rule, a cell is partly crystallised if its cations' strongest Bragg peak is over half a perfect crystal's. Glassy ones have 0.15 to 0.4 of it, and some lie between.", "The hybrid's gaps of these glasses can miss those of real films by about 2 eV either way. Silica's is 9.9 eV against a measured 8.9 (Afanas'ev and Stesmans, 2000), and MgO's barriers on GaN are 2.3 eV for holes and 0.1 for electrons, against a measured 1.2 and 2.8 (Supardan and colleagues, 2019)."], "quench_ps": 13.8, "partly_crystallised": false, "density_g_cm3": 3.703, "optical_permittivity_zz": 3.114, "gap_ev": {"r2scan": 2.502, "hse06": 3.472, "dielectric_dependent_pbe0": 4.806, "dielectric_dependent_pbe0_with_vibrations": 4.715}, "cations": {"Mg": {"anions_around": 4.034, "median_bond_angstrom": 1.991}, "Sr": {"anions_around": 5.414, "median_bond_angstrom": 2.52}}, "largest_force_left_ev_angstrom": 0.028, "structure_from_learned_potential": {"lattice_angstrom": [[12.323, 0.0, 0.0], [0.0, 12.323, 0.0], [0.0, 0.0, 12.323]], "sites_fractional": [["O", 0.7241, 0.8478, 0.1681], ["Mg", 0.1029, 0.1907, 0.9709], ["O", 0.4012, 0.9209, 0.3606], ["O", 0.8854, 0.4126, 0.0877], ["Mg", 0.6843, 0.6896, 0.1493], ["O", 0.9873, 0.8897, 0.1123], ["Sr", 0.9489, 0.3891, 0.8864], ["Sr", 0.4407, 0.4811, 0.7473], ["Mg", 0.7926, 0.7904, 0.3108], ["Sr", 0.728, 0.6675, 0.7319], ["O", 0.7655, 0.3134, 0.8788], ["Mg", 0.4259, 0.5219, 0.472], ["O", 0.0229, 0.5653, 0.198], ["Sr", 0.6938, 0.4587, 0.0091], ["O", 0.1846, 0.7353, 0.2544], ["Sr", 0.3522, 0.3342, 0.0296], ["Mg", 0.9577, 0.7275, 0.5151], ["Mg", 0.9317, 0.558, 0.0613], ["O", 0.2623, 0.8503, 0.5733], ["Sr", 0.2209, 0.2527, 0.5037], ["O", 0.4145, 0.653, 0.836], ["O", 0.1706, 0.2791, 0.0793], ["Sr", 0.5597, 0.3091, 0.5175], ["Sr", 0.7592, 0.3149, 0.3591], ["O", 0.6073, 0.1097, 0.5596], ["Sr", 0.5904, 0.2358, 0.8875], ["Sr", 0.835, 0.1279, 0.8624], ["O", 0.8815, 0.7412, 0.8092], ["Sr", 0.4186, 0.7503, 0.672], ["O", 0.0285, 0.1783, 0.5141], ["Sr", 0.5368, 0.7749, 0.3883], ["Mg", 0.8707, 0.1958, 0.5599], ["O", 0.9533, 0.7887, 0.3543], ["O", 0.643, 0.0677, 0.8088], ["O", 0.6862, 0.6657, 0.3062], ["O", 0.0806, 0.6203, 0.4758], ["O", 0.161, 0.0475, 0.9967], ["Mg", 0.0501, 0.6614, 0.3205], ["Sr", 0.6468, 0.0581, 0.3833], ["O", 0.7263, 0.8856, 0.6916], ["Sr", 0.4686, 0.1209, 0.6811], ["Mg", 0.5959, 0.9139, 0.8002], ["Mg", 0.9815, 0.6253, 0.7947], ["O", 0.8649, 0.0804, 0.6668], ["Mg", 0.0159, 0.9921, 0.9943], ["Mg", 0.2965, 0.9589, 0.6832], ["Sr", 0.5492, 0.4997, 0.2648], ["O", 0.7958, 0.3308, 0.5599], ["O", 0.8098, 0.6757, 0.5409], ["Sr", 0.0872, 0.7267, 0.0786], ["O", 0.9809, 0.3086, 0.2723], ["Mg", 0.8868, 0.8821, 0.7379], ["O", 0.3574, 0.9488, 0.1349], ["O", 0.7626, 0.2116, 0.1813], ["Mg", 0.1791, 0.3495, 0.7672], ["Mg", 0.902, 0.2619, 0.1289], ["O", 0.9235, 0.9605, 0.8733], ["O", 0.1792, 0.9484, 0.3369], ["O", 0.5908, 0.496, 0.4676], ["O", 0.5773, 0.7415, 0.5713], ["Mg", 0.0433, 0.8977, 0.2689], ["Mg", 0.9173, 0.4566, 0.246], ["O", 0.3507, 0.4304, 0.1993], ["Mg", 0.3995, 0.3088, 0.3074], ["Mg", 0.6046, 0.2217, 0.1724], ["O", 0.5609, 0.0701, 0.199], ["O", 0.0772, 0.2445, 0.8238], ["O", 0.4147, 0.6283, 0.3477], ["Sr", 0.3529, 0.631, 0.1557], ["Sr", 0.0668, 0.0789, 0.705], ["O", 0.9529, 0.1458, 0.0307], ["Sr", 0.7186, 0.4065, 0.7184], ["O", 0.333, 0.5865, 0.5842], ["Mg", 0.2825, 0.8702, 0.2489], ["Mg", 0.2795, 0.9729, 0.459], ["O", 0.6158, 0.8113, 0.9188], ["Sr", 0.2888, 0.914, 0.9424], ["Sr", 0.8327, 0.0279, 0.1758], ["Sr", 0.168, 0.1018, 0.1892], ["O", 0.7974, 0.632, 0.0598], ["Mg", 0.4126, 0.0475, 0.2522], ["O", 0.8232, 0.1406, 0.4164], ["Mg", 0.7152, 0.8099, 0.5522], ["Mg", 0.7274, 0.5809, 0.438], ["O", 0.4349, 0.9392, 0.7609], ["Mg", 0.972, 0.1797, 0.3636], ["O", 0.5462, 0.6315, 0.092], ["Mg", 0.71, 0.0436, 0.6605], ["O", 0.3194, 0.1734, 0.2945], ["O", 0.8424, 0.4892, 0.3748], ["O", 0.8912, 0.5046, 0.7379], ["O", 0.53, 0.3086, 0.7175], ["Mg", 0.1773, 0.5558, 0.6049], ["O", 0.2905, 0.4123, 0.8555], ["O", 0.0317, 0.5746, 0.9412], ["Sr", 0.9476, 0.4581, 0.5508], ["O", 0.5491, 0.316, 0.0558], ["O", 0.9871, 0.0461, 0.2859], ["O", 0.1205, 0.6573, 0.716], ["O", 0.3781, 0.3675, 0.4546], ["Sr", 0.9228, 0.9752, 0.4701], ["O", 0.1451, 0.4024, 0.6251], ["O", 0.5631, 0.2968, 0.3097], ["Mg", 0.1295, 0.8119, 0.6738], ["O", 0.2588, 0.7339, 0.0164], ["O", 0.2888, 0.0853, 0.5862], ["Mg", 0.5428, 0.6632, 0.9268], ["O", 0.6212, 0.5408, 0.8435], ["Sr", 0.5516, 0.9092, 0.089], ["O", 0.9887, 0.8548, 0.6107], ["Sr", 0.2593, 0.7136, 0.4384], ["Sr", 0.2313, 0.607, 0.8739], ["Sr", 0.1527, 0.4041, 0.2134], ["Sr", 0.8194, 0.8102, 0.9764], ["O", 0.1762, 0.9263, 0.7733], ["O", 0.7383, 0.8921, 0.4204]]}, "structure_after_r2scan": {"lattice_angstrom": [[12.243, 0.014, -0.339], [0.014, 12.435, 0.18], [-0.339, 0.18, 12.305]], "sites_fractional": [["O", 0.7263, 0.8454, 0.1642], ["Mg", 0.0988, 0.1884, 0.9665], ["O", 0.4109, 0.9391, 0.358], ["O", 0.8895, 0.415, 0.0956], ["Mg", 0.6886, 0.6872, 0.1485], ["O", 0.9809, 0.8924, 0.1175], ["Sr", 0.956, 0.3894, 0.9033], ["Sr", 0.4372, 0.4737, 0.7559], ["Mg", 0.7872, 0.794, 0.3136], ["Sr", 0.7352, 0.6655, 0.7428], ["O", 0.7691, 0.3133, 0.8852], ["Mg", 0.4239, 0.5181, 0.4676], ["O", 0.0205, 0.5708, 0.2084], ["Sr", 0.6957, 0.4526, 0.0123], ["O", 0.1692, 0.7585, 0.2619], ["Sr", 0.3477, 0.316, 0.0387], ["Mg", 0.9567, 0.728, 0.5199], ["Mg", 0.9305, 0.5601, 0.0674], ["O", 0.2644, 0.8492, 0.5676], ["Sr", 0.2088, 0.2643, 0.5112], ["O", 0.4107, 0.6451, 0.8419], ["O", 0.1474, 0.2984, 0.0602], ["Sr", 0.5563, 0.3053, 0.5176], ["Sr", 0.7519, 0.317, 0.364], ["O", 0.6037, 0.1096, 0.5606], ["Sr", 0.597, 0.2294, 0.8914], ["Sr", 0.8465, 0.1344, 0.8532], ["O", 0.8918, 0.7428, 0.8215], ["Sr", 0.4219, 0.744, 0.6759], ["O", 0.0263, 0.1786, 0.52], ["Sr", 0.5351, 0.7774, 0.3839], ["Mg", 0.8696, 0.1952, 0.5621], ["O", 0.9479, 0.7952, 0.3616], ["O", 0.651, 0.0625, 0.8104], ["O", 0.6842, 0.6676, 0.3072], ["O", 0.08, 0.6259, 0.4814], ["O", 0.1634, 0.0496, 0.0079], ["Mg", 0.0411, 0.6705, 0.3257], ["Sr", 0.6304, 0.0559, 0.3849], ["O", 0.7283, 0.8819, 0.6915], ["Sr", 0.4708, 0.1195, 0.6824], ["Mg", 0.6018, 0.9096, 0.7958], ["Mg", 0.9871, 0.6251, 0.8039], ["O", 0.8657, 0.0742, 0.6637], ["Mg", 0.0146, 0.9953, 0.0051], ["Mg", 0.3, 0.9566, 0.6766], ["Sr", 0.5444, 0.5011, 0.2621], ["O", 0.7953, 0.3296, 0.5683], ["O", 0.8106, 0.6711, 0.5451], ["Sr", 0.0801, 0.7318, 0.0808], ["O", 0.0012, 0.3039, 0.2757], ["Mg", 0.8922, 0.881, 0.7428], ["O", 0.3773, 0.9169, 0.131], ["O", 0.7656, 0.2231, 0.185], ["Mg", 0.1696, 0.3436, 0.7696], ["Mg", 0.906, 0.2638, 0.1323], ["O", 0.9318, 0.9651, 0.8734], ["O", 0.1878, 0.9729, 0.3232], ["O", 0.5909, 0.4897, 0.4623], ["O", 0.5741, 0.7377, 0.5703], ["Mg", 0.0457, 0.9019, 0.2734], ["Mg", 0.9255, 0.4516, 0.2565], ["O", 0.3523, 0.4386, 0.1884], ["Mg", 0.3984, 0.3084, 0.2948], ["Mg", 0.605, 0.2234, 0.1704], ["O", 0.5724, 0.0674, 0.1808], ["O", 0.0641, 0.2379, 0.8175], ["O", 0.4102, 0.6309, 0.3447], ["Sr", 0.3617, 0.6457, 0.1472], ["Sr", 0.0662, 0.0727, 0.7035], ["O", 0.9533, 0.1461, 0.0372], ["Sr", 0.718, 0.4079, 0.721], ["O", 0.3355, 0.5781, 0.583], ["Mg", 0.2824, 0.8802, 0.248], ["Mg", 0.2883, 0.9795, 0.4537], ["O", 0.6218, 0.8015, 0.9114], ["Sr", 0.2818, 0.9094, 0.9441], ["Sr", 0.821, 0.0333, 0.1756], ["Sr", 0.1487, 0.1252, 0.1954], ["O", 0.7966, 0.6344, 0.0567], ["Mg", 0.4192, 0.0457, 0.2225], ["O", 0.8145, 0.1424, 0.4192], ["Mg", 0.7135, 0.804, 0.555], ["Mg", 0.728, 0.5781, 0.4377], ["O", 0.4414, 0.9355, 0.7566], ["Mg", 0.9648, 0.1784, 0.3682], ["O", 0.5496, 0.6278, 0.0902], ["Mg", 0.7113, 0.0391, 0.6607], ["O", 0.3373, 0.1827, 0.2243], ["O", 0.8432, 0.4853, 0.3772], ["O", 0.8926, 0.5067, 0.7486], ["O", 0.532, 0.3064, 0.7171], ["Mg", 0.1779, 0.557, 0.6089], ["O", 0.2884, 0.3994, 0.8561], ["O", 0.0367, 0.5701, 0.9545], ["Sr", 0.9431, 0.4621, 0.563], ["O", 0.5489, 0.3152, 0.0486], ["O", 0.9759, 0.0446, 0.2948], ["O", 0.1245, 0.6535, 0.7217], ["O", 0.3703, 0.363, 0.4402], ["Sr", 0.911, 0.9734, 0.4724], ["O", 0.1407, 0.4044, 0.6266], ["O", 0.5609, 0.2908, 0.3081], ["Mg", 0.1332, 0.8082, 0.6743], ["O", 0.2464, 0.7326, 0.0136], ["O", 0.2922, 0.0868, 0.5794], ["Mg", 0.548, 0.6569, 0.926], ["O", 0.6228, 0.5385, 0.8426], ["Sr", 0.5603, 0.9066, 0.0718], ["O", 0.9873, 0.8525, 0.6154], ["Sr", 0.2601, 0.7105, 0.4388], ["Sr", 0.2324, 0.5944, 0.8852], ["Sr", 0.1535, 0.4199, 0.1942], ["Sr", 0.8214, 0.815, 0.9797], ["O", 0.1833, 0.9249, 0.7672], ["O", 0.7277, 0.8894, 0.421]]}, "run_times": ["r²SCAN and HSE06 on the channel's crystal in our DFT code (8 atoms): 8 s on 16 vCPUs (Intel Xeon).", "melt, quench and vibrations of the glass with PET-MAD, 6 runs (116 atoms): 2,060 to 2,735 s each on 4 vCPUs (AMD EPYC).", "r²SCAN relaxation of the glass in our DFT code, 6 runs (116 atoms): 131 to 851 s each on 16 vCPUs (AMD EPYC).", "levels of the glass in our DFT code, once with HSE06 and twice with dielectric-dependent PBE0, 6 runs (116 atoms): 345 to 571 s each on 16 vCPUs (AMD EPYC, Intel Xeon).", "melt and quench of the insulator on the channel with PET-MAD, 10 runs (288 atoms): 709 to 2,894 s each on 16 vCPUs (AMD EPYC, Intel Xeon).", "r²SCAN relaxation of the stack in our DFT code, 10 runs (384 atoms): 237 to 1,064 s each on 16 vCPUs (AMD EPYC, Intel Xeon)."]}